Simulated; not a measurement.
{"formula": "Na2MgMnO4", "space_group": "P2/m", "property": "magnetic ground state among collinear orders", "method": {"name": "r²SCAN+U (U = 1.7 eV on Mn)", "program": "dft", "known_error": "On oxides and halides with a U in our tests, it told rightly whether a magnet has a net moment or is an antiferromagnet in 158 of 184, missed measured ordered moments by 0.3 μB on average, and gave an order to 10 of 11 that really have none. Its competing phases and elements may have used any of our builds. Put on one zero, their energies agreed within 0.13 meV per atom in nine of ten, but about one magnetic run in fifty ended in another state."}, "notes": ["The moments are spins alone, and a site's is that within a sphere whose radius is about 0.4 of its atom's shortest bond.", "A label such as O2 counts that element's sites, in the structure's order.", "In our tests on oxides, the gap in r²SCAN with a U missed measured ones by 0.5 eV on average, and was about as often too wide as too narrow."], "caution": "Some of these results are doubtful; see the notes after them.", "structure": {"cell": {"a": 5.162, "b": 2.962, "c": 5.553, "beta": 107.83}, "sites": [["Na", "1a", 0, 0, 0], ["Na", "1e", 0.5, 0.5, 0], ["Mg", "1f", 0, 0.5, 0.5], ["Mn", "1g", 0.5, 0, 0.5], ["O", "2m", 0.2543, 0, 0.6971], ["O", "2n", 0.2858, 0.5, 0.3039]], "relaxed_in": "r²SCAN+U (U = 1.7 eV on Mn)", "starting_structure": "a calculated one, made by putting other elements into a structure from the Materials Project or the Crystallography Open Database and relaxing it with the learned potential PET-OMat"}, "values": {"magnetic_order": "antiferromagnetic", "kind_of_order_is_decided_in_this_method": true, "net_moment_μB_per_formula_unit": 0.0, "site_moments_μB": {"Mn": [2.68, -2.68], "O2": [0.05, -0.05]}, "list_of_orders": [{"order": "the ground state's order (spins opposed in none of the Mn–Mn pairs at 2.96 Å, all at 5.16 Å and all at 5.55 Å)", "energy_meV_per_magnetic_atom": -1.8}, {"order": "spins opposed in none of the Mn–Mn pairs at 2.96 Å, all at 5.16 Å and half at 5.55 Å", "energy_meV_per_magnetic_atom": -1.7}, {"order": "spins opposed in none of the Mn–Mn pairs at 2.96 Å, all at 5.16 Å and none at 5.55 Å", "energy_meV_per_magnetic_atom": -1.5}, {"order": "spins opposed in none of the Mn–Mn pairs at 2.96 Å, half at 5.16 Å and all at 5.55 Å", "energy_meV_per_magnetic_atom": -1.1}, {"order": "parallel spins", "energy_meV_per_magnetic_atom": 0}, {"order": "spins opposed in all of the Mn–Mn pairs at 2.96 Å, none at 5.16 Å and none at 5.55 Å", "energy_meV_per_magnetic_atom": 18.2}]}, "ground_state": {"method": "r²SCAN+U", "program": "dft", "energy_above_hull_meV_per_atom": 0}, "notes_on_the_results": {"notes": ["By their coarse meshes of k-points, the list's energies can be several meV off.", "Spins are parallel out to 2.96 Å, and opposed in all of the Mn–Mn pairs at 5.16 Å and in all at 5.55 Å. The spins form alternating (1 0 −1) layers, 4.3 Å apart.", "This is the lowest state found from 13 collinear starts. The list's distances and energies, per Mn, are from rougher runs with fewer k-points, on the structure relaxed from parallel spins. With the full k-points, and relaxed only where that promised a gain, this state lies 1.8 meV per Mn below parallel spins. Relaxing this order promised next to no gain, so its structure is the one to which the parallel start relaxed. The list leaves out further states, from −0.9 up."]}}